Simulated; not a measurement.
{"material": "Sr₀.₅Pb₀.₅TiO₃/PbGeO₃ on LSAT(001)", "family": "junctions of perovskite oxides", "design": {"substrate": "LSAT", "face": "001", "first": "Sr0.5Pb0.5TiO3", "second": "PbGeO3"}, "method": "PAW at 520 eV. Each layer is relaxed in r²SCAN as a strained bulk crystal. Its band edges are those of a dielectric-dependent hybrid, which is PBE0 with its share of exact exchange set once to the inverse of the layer's electronic permittivity in r²SCAN. r²SCAN adds the shifts from a finer k-mesh and from spin–orbit coupling. The potentials at the atoms of an r²SCAN superlattice line up the two layers, whose middles are held while the interfaces relax, and the barriers are the mean of its two interfaces'.", "check_against_measurements": {"summary": "The barrier for holes was compared with five measured junctions (Schafranek et al., 2011; Treske et al., 2015; Baniecki et al., 2017; Kim et al., 2019; Hoffmann et al., 2026), which are too few for a verdict. Two of the five are photoemission values that their authors think 0.3 and 0.4 eV too small, and two more junctions were left out since laboratories disagree. Its mean error was 0.58 eV in a value, more than the measured values' mean size of 0.34 eV, and 0.43 eV in a change between two junctions, which beats predicting no change (0.73 eV) only through one of the five. Two barriers calculated as 1.1 eV were measured as 0.16 and 0.30 eV, and one calculated as −0.54 eV as 0.15 eV. HSE06, which hadn't been chosen beforehand, did better on the same five, with 0.37 eV in a value and 0.16 eV in a change. The barrier for electrons did worse than predicting no change, with a mean error of 1.2 eV on six junctions, whose values were derived from valence offsets and gaps, or from tunnelling fits that their authors call underestimates (Kim et al., 2017 and 2019; Cho et al., 2021). Alloys and the gaps are unchecked.", "properties": {"barrier for holes": {"bar": "missed, with too few cases, an error in a change of 0.43 eV, against a bar of 0.35 and 0.73 for predicting no change, and an error in a value of 0.58 eV, against a bar of 0.17", "least_change_taken_as_resolved": "0.75 eV"}}, "failed": {"barrier for electrons": "an error in a change of 0.83 eV, against a bar of 0.13 and 0.27 for predicting no change"}}, "no_result": "A layer has next to no gap in r²SCAN, so it has no permittivity to set the hybrid by.", "run_times": ["r²SCAN relaxation of a strained layer in the DFT code, 4 runs (20 atoms): 28 to 60 s each on 16 vCPUs (AMD EPYC, Intel Xeon).", "r²SCAN bands and permittivity of a strained layer in the DFT code (20 atoms): 91 s on 16 vCPUs (AMD EPYC).", "r²SCAN bands and permittivity of a strained layer in the DFT code, with no result: 12 s on 16 vCPUs (Intel Xeon).", "r²SCAN relaxation of the superlattice (120 atoms): 169 s on 16 vCPUs (AMD EPYC)."]}